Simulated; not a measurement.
{"formula": "Sc5Si2Bi", "space_group": "I4/mcm", "property": "magnetic ground state among collinear orders", "method": {"name": "r²SCAN", "program": "dft", "known_error": "On metals with no moment on V to Ni or in an f shell in our tests, it told rightly whether a magnet has a net moment or is an antiferromagnet in 4 of 7, gave moments to 7 of 18 that have no magnetic order, and made weak magnets' moments several times too large. Its competing phases and elements may have used any of our builds. Put on one zero, their energies agreed within 0.13 meV per atom in nine of ten, but about one magnetic run in fifty ended in another state."}, "notes": ["The moments are spins alone, and a site's is that within a sphere whose radius is about 0.4 of its atom's shortest bond.", "A label such as Sc1 counts that element's sites, in the structure's order.", "The values with spin–orbit coupling rest on a further run, with no atom moved and the spins started along c. All the others leave it out.", "The polarisation is averaged over about 0.1 eV.", "r²SCAN can give a metal moments that are too large, or that the real one lacks, and can choose the wrong order."], "caution": "Some of these results are doubtful; see the notes after them.", "values": {"magnetic_order": "ferromagnetic", "kind_of_order_is_decided_in_this_method": true, "net_moment_μB_per_formula_unit": 2.1, "magnetisation_T": 0.14, "site_moments_μB": {"Sc1": 0.32, "Sc2": 0.21, "Si": -0.03, "Bi": -0.05}, "spin_polarisation_at_fermi_level_percent": 55, "with_spin_orbit": {"sizes_of_spin_moments_μB": {"Sc": {"from": 0.21, "to": 0.32}}, "net_spin_moment_μB_per_formula_unit": 2.11}, "without_it_on_the_same_k_points": {"sizes_of_spin_moments_μB": {"Sc": {"from": 0.21, "to": 0.32}}, "net_spin_moment_μB_per_formula_unit": 2.1}, "list_of_orders": [{"order": "parallel spins", "energy_meV_per_magnetic_atom": 0}, {"order": "spins opposed in none of the Sc2–Sc2 pairs at 3.30 Å, all at 3.60 Å and none at 3.72 Å (0.2 μB on only 4/5 of the Sc)", "energy_meV_per_magnetic_atom": 15.3}, {"order": "spins opposed in all of the Sc2–Sc2 pairs at 3.30 Å, all at 3.60 Å and half at 3.72 Å (0.2 μB on only 4/5 of the Sc)", "energy_meV_per_magnetic_atom": 19.9}]}, "structure": {"cell": {"a": 7.235, "c": 12.996}, "sites": [["Sc", "4c", 0, 0, 0], ["Sc", "16l", 0.1611, 0.6611, 0.1387], ["Si", "8h", 0.3634, 0.8634, 0], ["Bi", "4a", 0, 0, 0.25]], "relaxed_in": "r²SCAN", "starting_structure": "a calculated one from the Alexandria database"}, "ground_state": {"method": "r²SCAN", "program": "dft", "energy_above_hull_meV_per_atom": 24}, "notes_on_the_results": {"notes": ["By their coarse meshes of k-points, the list's energies can be several meV off.", "This is the lowest state found from 16 collinear starts. The list's distances and energies, per Sc, are from rougher runs with fewer k-points, on the structure relaxed from parallel spins. The list leaves out further states, from +22 up."]}}